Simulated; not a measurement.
{"formula": "LaYNi2Si4", "space_group": "Amm2", "property": "relaxed structure and formation energy", "method": {"name": "r²SCAN", "program": "dft", "known_error": "On alloys and other crystals with few anions or none in our tests, it missed measured formation enthalpies by 0.05 eV per atom and volumes by 1.5% on average. Its competing phases and elements may have used any of our builds. Put on one zero, their energies agreed within 0.13 meV per atom in nine of ten, but about one magnetic run in fifty ended in another state."}, "notes": ["A learned potential took the relaxation's first steps, and DFT finished it. No distortion of lower symmetry was looked for, except any that an order of spins or orbitals brings, so the crystal may be unstable against one.", "The hull is built from a list of measured and predicted phases of these elements, in the same method. Most of those were relaxed by a learned potential and then loosely by DFT, which in a few left the potential's cell as it was.", "In our tests the cohesive energies of 22 transition metals missed by 0.4 eV per atom on average, and a compound carries its elements' errors in proportion.", "The states at the Fermi level are averaged over about 0.1 eV.", "A label such as Ni1 counts that element's sites, in the structure's order.", "Our list of phases has no other structure of this formula, so none was compared."], "values": {"formation_energy_eV_per_atom": -0.844, "energy_above_hull_meV_per_atom": 8, "cohesive_energy_eV_per_atom": 5.35, "band_gap_eV": 0.0, "states_at_fermi_level_per_eV_per_atom": 0.36, "unenhanced_sommerfeld_coefficient_mJ_per_K2_per_mol_of_atoms": 0.85, "density_g_per_cm3": 5.56, "volume_Å3_per_atom": 17.07, "magnetic_order": "none", "dimensions_of_bonding": 3, "is_polar": true, "nearest_neighbours_Å": {"Ni–Si": 2.25, "Y–Si": 3.06, "La–Si": 3.09}, "neighbours": {"La": "10 Si at 3.09 to 3.21 Å and 4 Ni at 3.13 Å", "Y": "10 Si at 3.06 to 3.17 Å and 4 Ni at 3.11 Å", "Ni1": "5 Si (1 at 2.25, 2 at 2.31 and 2 at 2.34 Å) and 4 Y at 3.11 Å", "Ni2": "5 Si (2 at 2.33, 2 at 2.36 and 1 at 2.37 Å) and 4 La at 3.13 Å", "Si1 and Si4": "4 Ni at 2.31 to 2.36 Å, 4 Si at 2.88 Å, 2 Y at 3.06 to 3.09 Å and 2 La at 3.14 to 3.17 Å", "Si2": "1 Ni at 2.25 Å, 2 Si at 2.42 Å, 4 Y at 3.07 Å and 2 La at 3.21 Å", "Si3": "1 Ni at 2.37 Å, 2 Si at 2.42 Å, 4 La at 3.09 Å and 2 Y at 3.17 Å"}, "shortest_distances_of_other_pairs_Å": {"Ni–Ni": 3.68}, "lowest_mixture_of_other_formulas": [{"formula": "LaNiSi2", "space_group": "Cmcm", "share_of_atoms": 0.5, "formation_energy_eV_per_atom": -0.832, "structure_is_from": "the Materials Project"}, {"formula": "YNiSi2", "space_group": "Cmcm", "share_of_atoms": 0.5, "formation_energy_eV_per_atom": -0.872, "structure_is_from": "the Materials Project"}], "energy_above_that_mixture_meV_per_atom": 8}, "structure": {"cell": {"a": 4.027, "b": 4.108, "c": 16.505}, "sites": [["La", "2a", 0, 0, 0], ["Y", "2b", 0.5, 0, 0.2147], ["Ni", "2a", 0, 0, 0.7858], ["Ni", "2b", 0.5, 0, 0.4249], ["Si", "2a", 0, 0, 0.354], ["Si", "2a", 0, 0, 0.6496], ["Si", "2b", 0.5, 0, 0.5688], ["Si", "2b", 0.5, 0, 0.8542]], "relaxed_in": "r²SCAN", "before_relaxation": {"source": "a calculated one from the Open Quantum Materials Database", "space_group": "Amm2", "cell": {"a": 4.041, "b": 4.113, "c": 16.456}, "sites": [["La", "2a", 0, 0, 0], ["Y", "2b", 0.5, 0, 0.2126], ["Ni", "2a", 0, 0, 0.7847], ["Ni", "2b", 0.5, 0, 0.4241], ["Si", "2a", 0, 0, 0.3531], ["Si", "2a", 0, 0, 0.6479], ["Si", "2b", 0.5, 0, 0.5674], ["Si", "2b", 0.5, 0, 0.8537]]}}, "notes_on_the_results": {"notes": ["The formation energy is relative to double hcp La, hcp Y (ferromagnetic in r²SCAN, unlike the real metal; the moments lower that metal by about 40 meV per Y atom), ferromagnetic fcc Ni and diamond Si.", "No lower state came from starting with parallel or opposed spins."]}, "run_times": {"relaxation_and_ground_state": ["The learned potential PET-OMat, first guess at the structure, which DFT may not use (8 atoms): 8 s on 4 vCPUs (Intel Xeon).", "r²SCAN single point, 8 runs (8 atoms): from 12 s (288 k-points, light settings) to 27 s (280 k-points, spin-polarised, light settings) on 4 vCPUs (AMD EPYC), summing to 2.8 min.", "r²SCAN single point, 4 runs (16 atoms, spin-polarised, light settings): from 17 s (140 k-points) to 23 s (144 k-points) on 16 vCPUs (AMD EPYC), summing to 76 s.", "r²SCAN relaxation, 2 runs (8 atoms): 11 s (270 k-points, 5 steps) and 16 s (630 k-points, 4 steps) on 16 vCPUs (AMD EPYC).", "r²SCAN single point with band energies (8 atoms, 320 k-points, bands at 274 k-points): 9 s on 16 vCPUs (AMD EPYC).", "Together these used 41 vCPU-minutes."]}}